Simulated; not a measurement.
{"formula": "C8H12Li2N2O13", "space_group": "P2_1/m", "property": "spin–orbit splittings at the band edges", "method": {"name": "r²SCAN with spin–orbit coupling", "program": "dft", "known_error": "In our tests on 11 semiconductors with no atom heavier than tellurium, r²SCAN's split-off energies were typically 5% under the measured ones (in Carrier and Wei, arXiv:cond-mat/0403409), while its gaps are usually too narrow, and its spin splittings have had only one test against measurement (Sakano et al., arXiv:1205.3005)."}, "notes": ["The bands, and so the gap, were made self-consistent with spin–orbit coupling, with no atom moved.", "The crystal has an inversion, which with time reversal keeps every level twofold, so no band's spins are split.", "Coordinates of k are in the reciprocal axes of the conventional cell.", "The remaining notes are on the crystal's structure and ground state.", "The gap in r²SCAN+rVV10 is typically 20 to 30% too narrow, by our tests."], "values": {"r²SCAN_gap_without_the_coupling_eV": 2.87, "r²SCAN_gap_with_the_coupling_eV": 2.87, "valence_top_at": "zone-boundary point k = (0.5, 0, −0.5)", "conduction_bottom_at": "near k = (0.46, 0, 0.06)", "valence_spin_splitting_meV": 0, "valence_spin_splitting_coefficient_α_eV_Å": 0, "conduction_spin_splitting_meV": 0, "conduction_spin_splitting_coefficient_α_eV_Å": 0}, "structure": {"cell": {"a": 6.543, "b": 11.661, "c": 8.536, "beta": 99.93}, "sites": [["Li", "2e", 0.1259, 0.25, 0.4483], ["Li", "2e", 0.6645, 0.25, 0.4406], ["C", "4f", 0.1733, 0.0469, 0.9102], ["C", "4f", 0.256, 0.1505, 0.0103], ["C", "4f", 0.3882, 0.1506, 0.1597], ["C", "4f", 0.4879, 0.0519, 0.2627], ["O", "2e", 0.4357, 0.25, 0.5849], ["O", "2e", 0.9117, 0.25, 0.2374], ["O", "2e", 0.9213, 0.25, 0.6016], ["O", "4f", 0.0666, 0.0641, 0.7788], ["O", "4f", 0.1594, 0.0857, 0.4214], ["O", "4f", 0.2192, 0.5537, 0.9656], ["O", "4f", 0.3823, 0.5757, 0.6204], ["O", "4f", 0.4383, 0.5526, 0.2212], ["N", "2e", 0.196, 0.25, 0.9416], ["N", "2e", 0.4489, 0.25, 0.2265], ["H", "4f", 0.0324, 0.6844, 0.3298], ["H", "4f", 0.0605, 0.0372, 0.3525], ["H", "4f", 0.1297, 0.6835, 0.8292], ["H", "4f", 0.2372, 0.0334, 0.4986], ["H", "4f", 0.3305, 0.5552, 0.1061], ["H", "4f", 0.4685, 0.1835, 0.6533]], "relaxed_in": "r²SCAN+rVV10", "starting_structure": "a measured one from the Crystallography Open Database"}, "ground_state": {"method": "r²SCAN+rVV10", "program": "dft", "energy_above_hull_meV_per_atom": 116, "magnetic_order": "none"}, "notes_on_the_results": {"notes": ["Without the coupling, neither edge is a threefold level that lies clear of the other bands, so no split-off energy is given.", "The remaining notes are on the crystal's structure and ground state.", "Its volume ends 7% smaller than in the measured structure from which it began. The calculation leaves out thermal and zero-point expansion."]}, "run_times": {"this_property": ["r²SCAN single point, 2 runs (74 atoms): 8 s (20 k-points) and 22 s (60 k-points) on 16 vCPUs (AMD EPYC).", "r²SCAN single point with band energies, 3 runs (74 atoms, 20 k-points): from 15 s (bands at 17 k-points) to 29 s (bands at 70 k-points) on 16 vCPUs (AMD EPYC), summing to 65 s.", "r²SCAN+SOC single point with band energies (74 atoms, 20 k-points, with a search for the band edges over many further k-points): 40 s on 16 vCPUs (AMD EPYC).", "Together these used 36 vCPU-minutes."]}}